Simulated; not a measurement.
{"formula": "Nb2SeS3", "space_group": "R-3m", "property": "optical response and colour of a metal", "method": {"name": "r²SCAN+rVV10", "program": "dft", "known_error": "In our tests on 21 metals, its reflectance near 633 nm missed the measured one by 4 percentage points in the median, but by 19 to 28 in copper, TiN and AuAl₂, and in an earlier test by 38 in VN."}, "notes": ["The spectrum is that of independent particles, without local fields or spin–orbit coupling. The free electrons' damping isn't calculated, but taken as 0.1 eV. The transitions between bands are smeared by 0.1 eV, and their lifetimes, which would smooth peaks and dips, are left out.", "A reflectance is a flat surface's at normal incidence, and the colour is that of its mirror reflection in daylight. They and ε are means over polarisations. The film is free-standing and has that mean ε, and the sunlight is AM1.5G. The sphere is far smaller than the wavelength, and a value for a range is a mean over photon energy. The dip is the lowest clear local minimum from 390 to 750 nm, and its place is only rough.", "Local fields would change ε most for light polarised perpendicular to its layers.", "The lowest plasmon is taken as the first energy at which ε₁ rises through zero with an ε₂ under 2, or under 5 if that zero is sharp. The strongest peak of energy loss can lie far higher. Over 8 eV ε₁ often grazes zero, so the plasmon can be many eV wide, and another zero could have counted. Its energy hasn't been tested against measurement."], "values": {"unscreened_plasma_energy_of_free_electrons_eV": 3.46, "least_unscreened_plasma_energy_over_polarisations_eV": 1.07, "polarisation_of_plasmon_and_onset": "across c", "lowest_plasmon_eV": 21.01, "interband_onset_eV": null, "reflectance_percent": {"450 nm": 19, "550 nm": 29, "633 nm": 41, "650 nm": 42}, "permittivity_at_633_nm": {"ε1": 0.39, "ε2": 5.1}, "dip_in_reflectance": {"wavelength_nm": 440, "reflectance_percent": 19}, "interband_ε2": {"0.5 eV": 12, "0.75 eV": 12, "1 eV": 13, "1.25 eV": 13, "1.5 eV": 9.1, "2 eV": 4.9, "3 eV": 3.0, "5 eV": 11}, "colour_CIELAB": {"L*": 63, "a*": 7, "b*": 18, "C*": 20}, "sunlight_absorbed_by_an_opaque_piece_percent": 56, "daylight_through_a_10_nm_film_percent": 66, "width_of_hyperbolic_range_eV": 0.4, "absorption_of_a_small_sphere_in_water_um2_per_um3": {"400 to 700 nm": 21, "700 to 1350 nm": 7.5}, "mean_interband_ε2_from_800_to_2500_nm": 12}, "structure": {"cell": {"a": 6.792, "c": 18.623}, "sites": [["Nb", "3a", 0, 0, 0], ["Nb", "9e", 0.5, 0, 0], ["Se", "6c", 0, 0, 0.2415], ["S", "18h", 0.1667, 0.8333, 0.0812]], "relaxed_in": "r²SCAN+rVV10", "starting_structure": "a calculated one from the Alexandria database"}, "ground_state": {"method": "r²SCAN+rVV10", "program": "dft", "energy_above_hull_meV_per_atom": 60, "magnetic_order": "none"}, "notes_on_the_results": {"notes": ["The free electrons' plasma energy is 3.46 eV (4.2 across c and 1.1 along c). The plasmon is given for light polarised across c, where the crystal conducts best. That polarisation's ε₁ first rises through zero at 2.32 eV, but with an ε₂ of 4.3 that is too damped to count as a plasmon. With such a loss a zero counts only if its width is under a fifth of its energy, and this one's width is 1.25 eV. The lowest zero that is sharp, or has little loss, is the plasmon at 21.01 eV.", "Up to 8 eV, the mean ε₂ of the transitions between bands has a local peak of 12 at 5.3 eV. For light polarised across c, the ε₂ of the transitions between bands is already over 1 at 0.3 eV, the lowest energy that is looked at, so no onset is given. A clear window, in which it stays under 1 just above the plasmon, is looked for only where the plasmon lies under 5 eV.", "At 633 nm, by axis, ε is −3.1 + 5.9i across c and 7.5 + 3.6i along c. Depending on the polarisation, it reflects 49% across c and 25% along c, a contrast of 24 points.", "Between 0.5 and 5 eV, a small sphere of it in water absorbs with its most prominent peak at 2.14 eV, where its cross-section for each volume is 31 μm² per μm³ and ε is −1.9 + 4.6i for the polarisation that absorbs most. The sphere's plasmon needs ε₁ near −3.5 and a small ε₂.", "From 0.45 eV to 0.85 eV the crystal is hyperbolic: ε₁ is negative for one polarisation and positive for another, and in both larger in size than ε₂. The loss matters least at 0.51 eV, where ε is −76 + 31i across c and 4.5 + 1.7i along c. Its lower end is set by the positive ε₁, and just beyond it ε is 2.1 + 2.5i along c. Its upper end is set by the negative ε₁, and just beyond it ε is −19 + 19i across c."]}, "run_times": {"this_property": ["r²SCAN+rVV10 single point with independent-particle optics (12 atoms, 320 k-points, 154 bands, k·p interpolation between the k-points): 57 s on 16 vCPUs (Intel Xeon)."]}}